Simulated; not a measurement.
{"formula": "Sc2CoNi", "space_group": "P4/mmm", "property": "electric field gradients and quadrupole couplings", "method": {"name": "r²SCAN", "program": "our DFT code", "known_error": "In our tests on 74 crystals, none a known magnet or with a U, 83 quadrupole couplings lay typically 10% from the measured ones, but small ones can be far off, and in four salts with nearly degenerate d orbitals Fe's Mössbauer splittings were mostly 1.6 to 3 times too large."}, "notes": ["The gradients are for atoms at rest. Vzz is the tensor's principal value of largest size. A coupling is the size of eQVzz/h, for the isotope's tabulated quadrupole moment Q (Stone, IAEA, INDC(NDS)-0833, 2021).", "The gradient at Ni is less sure than the known error says. In our repeats of gradients over 0.3 × 10²¹ V/m² that passed our other checks, our DFT code's and VASP's sizes differed by over a quarter at 17 of 48 sites of Ni and 12 of 44 of Ir, against 4% of all others.", "The gradients are those of the magnetic state, whose order, uneven filling of the orbitals or slight distortion can give a site a gradient or an asymmetry that the structure's symmetry forbids. Where it makes a site's atoms differ, the largest is given. An NQR line leaves out the hyperfine field of that order, which would split it.", "The remaining notes are on the crystal's structure and ground state.", "r²SCAN can give a metal moments that are too large, or that the real one lacks, and can choose the wrong order."], "caution": "Some of these results are doubtful; see the notes after them.", "structure": {"cell": {"a": 3.158, "c": 6.25}, "sites": [["Sc", "2g", 0, 0, 0.2473], ["Co", "1c", 0.5, 0.5, 0], ["Ni", "1d", 0.5, 0.5, 0.5]], "relaxed_in": "r²SCAN", "starting_structure": "a calculated one from the Alexandria database"}, "values": {"sites": {"Sc": {"Vzz_1e21_V_per_m2": 0.42, "asymmetry": 0.0, "Vzz_axis": "along c", "isotope": "45Sc", "quadrupole_coupling_size_MHz": 2.26, "highest_NQR_line_MHz": 0.484}, "Co": {"Vzz_1e21_V_per_m2": 0.99, "asymmetry": 0.0, "isotope": "59Co", "quadrupole_coupling_size_MHz": 10.1, "highest_NQR_line_MHz": 2.16}, "Ni": {"Vzz_1e21_V_per_m2": -0.29, "asymmetry": 0.0, "isotope": "61Ni", "quadrupole_coupling_size_MHz": 1.12, "highest_NQR_line_MHz": 0.561}}}, "ground_state": {"method": "r²SCAN", "program": "our DFT code", "energy_above_hull_meV_per_atom": 0, "magnetic_order": "ferromagnetic"}, "notes_on_the_results": {"notes": ["At Co and Ni, a coarser mesh of k-points may change the gradient by up to a quarter, or by 0.04 × 10²¹ V/m² where it is small."]}, "run_times": {"this_property": ["Our DFT code, r²SCAN single point with electric field gradients, 2 runs (4 atoms, spin-polarised): 57 s (6,084 k-points) and 91 s (16,250 k-points) on 16 vCPUs (AMD EPYC)."]}}